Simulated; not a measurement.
{"formula": "Y5PtAg2", "space_group": "Pbam", "property": "plasma frequency and Fermi velocity", "method": {"name": "r²SCAN", "program": "The DFT code and BoltzTraP2 26.3.1", "known_error": "In our tests on 28 metals, its plasma frequencies missed the measured ones by 13% in the median and were mostly too high, most of all in the magnets Fe and FeSn, at 1.7 and 2.6 times the measured."}, "notes": ["BoltzTraP2 interpolated the bands from 1560 irreducible k-points. The sums over the Fermi surface are at 300 K, without spin–orbit coupling. The plasma frequency is Drude's, unscreened. All electrons are taken to have one mean free path λ, which isn't calculated. Correlations that make electrons heavier are left out."], "values": {"plasma_frequency_eV": 2.22, "rms_fermi_velocity_1e5_m_per_s": 2.29, "resistivity_times_mean_free_path_1e-16_ohm_m2": 24.8, "lowest_plasma_frequency_eV": 1.51, "highest_plasma_frequency_eV": 2.64, "resistivity_times_mean_free_path_along_best_axis_1e-16_ohm_m2": 19.6, "resistivity_times_mean_free_path_along_worst_axis_1e-16_ohm_m2": 49.1}, "structure": {"cell": {"a": 6.919, "b": 11.996, "c": 4.974}, "sites": [["Y", "2a", 0, 0, 0], ["Y", "4g", 0.1526, 0.291, 0], ["Y", "4h", 0.1738, 0.5922, 0.5], ["Pt", "2c", 0, 0.5, 0], ["Ag", "4h", 0.0832, 0.8456, 0.5]], "relaxed_in": "r²SCAN", "starting_structure": "a calculated one from the Alexandria database"}, "ground_state": {"method": "r²SCAN", "program": "dft", "energy_above_hull_meV_per_atom": 43, "magnetic_order": "none"}, "notes_on_the_results": {"notes": ["The plasma frequency is 2.64 eV along c, 2.36 along b and 1.51 along a, with a root mean square of 2.22. On their own k-mesh, these sums have 0.93 states per eV and atom at the Fermi level.", "The resistivity times λ is 19.6 × 10⁻¹⁶ Ω m² along c, 20.2 along b and 49.1 along a, with a harmonic mean of 24.8."]}, "run_times": {"this_property": ["r²SCAN single point with band energies, 10 runs (16 atoms, 120 k-points): from 21 s (bands at 42 k-points) to 2.5 min (bands at 780 k-points) on 16 vCPUs, summing to 10 min.", "BoltzTraP2, band interpolation and Boltzmann transport, 5 runs (16 atoms): from 3 s (10 bands, 42 irreducible k-points) to 15 s (11 bands, 1,560 irreducible k-points) on 4 vCPUs (Intel Xeon), summing to 30 s.", "Together these used 2.7 vCPU-hours."]}}